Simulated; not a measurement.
{"formula": "NiRhO4", "space_group": "P2/m", "property": "relaxed structure and formation energy", "method": {"name": "r²SCAN+U (U = 2.4 eV on Ni)", "program": "dft", "known_error": "On oxides and halides with a U in our tests, it missed measured formation enthalpies by 0.03 eV per atom and volumes by 1% on average. Its competing phases and elements may have used any of our builds. Put on one zero, their energies agreed within 0.13 meV per atom in nine of ten, but about one magnetic run in fifty ended in another state."}, "notes": ["The hull is built from a list of measured and predicted phases of these elements, in the same method. Most of those were relaxed by a learned potential and then loosely by DFT, which in a few left the potential's cell as it was.", "The energies of the metals with a U, and of O₂, F₂ and Cl₂, each have a shift that is fitted to measured formation enthalpies.", "The states at the Fermi level are averaged over about 0.1 eV.", "A label such as O1 counts that element's sites, in the structure's order.", "The formation energy is relative to Ni's fitted energy, fcc Rh and O₂'s fitted energy.", "Our list of phases has no other structure of this formula, so none was compared.", "The calculation leaves out spin–orbit coupling, which is strong on Rh, and can change or remove the moments, and with them the order and any gap.", "r²SCAN+U can choose the wrong magnetic order, or give one to a crystal that really has none."], "caution": "Some of these results are doubtful; see the notes after them.", "values": {"formation_energy_eV_per_atom": -0.853, "energy_above_hull_meV_per_atom": 91, "band_gap_eV": 0.0, "states_at_fermi_level_per_eV_per_atom": 0.45, "unenhanced_sommerfeld_coefficient_mJ_per_K2_per_mol_of_atoms": 1.07, "density_g_per_cm3": 6.39, "volume_Å3_per_atom": 9.76, "magnetic_order": "ferrimagnetic", "kind_of_order_is_decided_in_this_method": true, "net_moment_μB_per_formula_unit": 0.26, "dimensions_of_bonding": 3, "is_polar": false, "nearest_neighbours_Å": {"Rh–O": 1.89, "Ni–O": 1.9}, "neighbours": {"Ni": "6 O (2 at 1.90 and 4 at 1.94 Å) [NiO₆ octahedron, angles 78 to 102°]", "Rh": "6 O (2 at 1.89 and 4 at 1.96 Å) [RhO₆ octahedron, angles 79 to 101°]", "O1": "1 Ni at 1.90 Å and 2 Rh at 1.96 Å", "O2": "1 Rh at 1.89 Å and 2 Ni at 1.94 Å"}, "shortest_distances_of_other_pairs_Å": {"Ni–Ni": 3.02, "Rh–Rh": 3.02, "Ni–Rh": 3.45}, "lowest_mixture_of_other_formulas": [{"formula": "RhO2", "space_group": "P4_2/mnm", "share_of_atoms": 0.5, "formation_energy_eV_per_atom": -1.055, "structure_is_from": "the Materials Project"}, {"formula": "Ni7O8", "space_group": "Fm-3m", "share_of_atoms": 0.357, "formation_energy_eV_per_atom": -1.166, "structure_is_from": "our own calculations"}, {"formula": "O2", "share_of_atoms": 0.143}], "energy_above_that_mixture_meV_per_atom": 91}, "structure": {"cell": {"a": 4.331, "b": 3.024, "c": 4.473, "beta": 90.46}, "sites": [["Ni", "1a", 0, 0, 0], ["Rh", "1h", 0.5, 0.5, 0.5], ["O", "2m", 0.2788, 0, 0.6755], ["O", "2n", 0.2169, 0.5, 0.176]], "relaxed_in": "r²SCAN+U (U = 2.4 eV on Ni)", "before_relaxation": {"source": "a calculated one from the Open Quantum Materials Database", "space_group": "P2/m", "cell": {"a": 4.143, "b": 2.986, "c": 4.701, "beta": 91.44}, "sites": [["Ni", "1a", 0, 0, 0], ["Rh", "1h", 0.5, 0.5, 0.5], ["O", "2m", 0.2451, 0, 0.6443], ["O", "2n", 0.2556, 0.5, 0.1521]]}}, "notes_on_the_results": {"notes": ["DFT reaches this structure both by itself and after a learned potential has taken the relaxation's first steps. No distortion of lower symmetry was looked for, except any that an order of spins or orbitals brings, so the crystal may be unstable against one.", "Through its 6 O, Ni shares edges with 2 Ni, and corners with 8 Rh. Through its 6 O, Rh shares edges with 2 Rh, and corners with 8 Ni.", "Occupations of the d shells' natural orbitals, out of 1 for each spin, with U = 2.4 eV on Ni: Ni, majority 0.99, 0.98 × 2, 0.87, 0.78 and minority 0.99 × 3, 0.29, 0.25.", "The electrons with a U may settle in several states, and this is the lowest that a search found in this cell.", "The crystal comes out as a metal with its U, which suits insulators: a U favours moments, and an order of charges or orbitals that would open a gap can be missed."]}, "run_times": {"relaxation_and_ground_state": ["The learned potential PET-OMat, first guess at the structure, which DFT may not use (6 atoms): 11 s on 4 vCPUs (AMD EPYC).", "r²SCAN+U single point, 45 runs: from 8 s (6 atoms, 300 k-points, light settings) to 38 s (12 atoms, 180 k-points, spin-polarised, light settings) on 4 vCPUs (Intel Xeon), summing to 12 min.", "r²SCAN+U single point, 15 runs (spin-polarised): from 6 s (12 atoms, 168 k-points, light settings) to 66 s (12 atoms, 704 k-points) on 16 vCPUs, summing to 6.6 min.", "r²SCAN+U search for the lowest filling of the orbitals, 6 runs (6 atoms, 48 k-points, spin-polarised, light settings): 7 to 37 s each on 4 vCPUs (Intel Xeon), summing to 1.8 min.", "r²SCAN+U relaxation, 15 runs: from 9 s (6 atoms, 648 k-points, 8 steps) to 68 s (6 atoms, 1,408 k-points, spin-polarised, 5 steps) on 16 vCPUs, summing to 8.2 min.", "r²SCAN+U single point with band energies (6 atoms, 1,408 k-points, bands at 968 k-points, spin-polarised): 27 s on 16 vCPUs (Intel Xeon).", "Together these used 5.0 vCPU-hours."]}}